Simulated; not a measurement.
{"material": "amorphous SiO₂/largely crystalline HfO₂ with an oxide layer of 75% Al and 25% Ag", "family": "dipole layers between amorphous silica and largely crystalline hafnia", "design": {"dopant": "Al", "codopant": "Ag", "share": 25}, "added_cations_1e14_per_cm2": {"Ag": 1.81, "Al": 5.44}, "method": "Learned potentials made this structure. NEP89 quenched the two films, and PET-MAD relaxed them, and then, with every mass set to 25 u, melted the middle of the stack at 5000 K, held it at 3200 K for 4.5 ps, cooled it to 1400 K in 9 ps and then to 100 K, and relaxed it. r²SCAN at 500 eV (PAW, Γ point, dipole correction) then relaxed it for up to 12 steps, towards 0.12 eV/Å. Atoms tagged 0 stayed where the potentials put them, and those tagged 2 moved as one body. The undoped stacks' and crystalline oxides' values were calculated beforehand in the DFT code, with the same PAW files. A threshold shift is the vacuum step of a blank, which is the same stack with a layer of HfO₂, less this stack's.", "check_against_measurements": "This method missed its check: for six elements, differences between mean shifts were 0.32 V off, where 0.25 was allowed and predicting no change gives 0.44. That supports a large change's direction, and not its size. The other quantities are unchecked. No measured shift was compared for Ag. Measured with Al alone, in other stacks: +40 mV for each 10¹⁴/cm² (Suarez-Segovia et al., IEEE Electron Device Letters), and +0.12 V for 0.56 nm of its oxide (Zheng et al., IEEE Transactions on Electron Devices, 2022).", "limits": "There is no silicon channel, gate metal or fixed charge, and the layer was put at the interface by hand. The potentials have no explicit long-range electrostatics. PET-MAD's energies favour large dipoles more than r²SCAN's do, so it probably exaggerates differences between layers. The slab's free faces can set its gap. The melt's height is fixed by an assumed volume for each oxide, which the added thickness mostly repeats.", "note": "This is one small glass. Its step scatters from glass to glass by 0.6 to 1.2 V, depending on the layer, so only the mean of many is a prediction. A state's shares are as the DFT code divides it among the atoms, and another division would give other shares.", "zero_of_the_shifts": "The blank only adds HfO₂ to HfO₂, which should shift nothing, yet its vacuum step lies 0.26 ± 0.05 V from that of the stack with no layer, for an unknown cause. So the zero of these shifts is unsure by about that much, and those from the blank were mostly more negative than the measured ones.", "threshold_shift_of_all_cells_V": {"mean": -0.353, "standard_error": 0.078, "cells": 125, "mean_from_the_stack_with_no_layer": -0.095}, "r2SCAN": {"vacuum_step_hafnia_less_silica_eV": -1.508, "slab_gap_eV": 3.668, "highest_filled_state_shares": {"Si": 0.01, "O": 0.39, "Hf": 0.02, "Al": 0.01, "Ag": 0.58}, "lowest_empty_state_shares": {"Si": 0.0, "O": 0.4, "Hf": 0.57, "Al": 0.0, "Ag": 0.02}, "threshold_shift_V": -0.584, "largest_force_left_eV_per_angstrom": 0.067, "dopants": {"Ag": {"effective_coordination_number": 4.66, "oxygen_bond_angstrom": 2.479, "share_of_its_oxygens_on_Si": 0.8, "share_of_its_oxygens_on_Hf": 0.2}, "Al": {"effective_coordination_number": 3.94, "oxygen_bond_angstrom": 1.777, "share_of_its_oxygens_on_Si": 0.55, "share_of_its_oxygens_on_Hf": 0.45}}, "Si_O_Si_bridges": 42, "oxygens_on_one_Si": 12, "O_O_bonds": 0}, "structure_from_the_learned_potentials": {"cell_angstrom": [10.5, 10.5, 29.0], "elements": "Si O Si Si Si O O O O Si O O Si O O O O O Si O O Si O O Si Si O Si O Si O O O O Si O O Si O Si O O O Si Si O Si Si Si O Si O O O Si O O O O O O O O Si O O O O O Si O O O Hf Hf Hf Hf Hf Hf O Hf O Hf O O O O O Hf Hf O O O O Hf O O O Hf O O O O O Hf O O O O Hf Hf Hf Hf O O O O O O O O Hf O Hf O O O Hf O O O O Hf O O O O Hf O Hf O O Hf O O O O O Al Al O Ag O Al Al O O O Al Al O Ag", "tags": "111101100011101111100011001001100010010001111001001111000110010000110111121221211111212122211222211112121211212212112211112112211122112222221222111111111111111111", "positions_angstrom": [[7.942, 9.057, 12.321], [8.691, 10.446, 12.518], [5.55, 8.043, 13.602], [2.575, 7.74, 9.656], [8.864, 7.868, 6.619], [10.271, 2.352, 12.188], [1.912, 7.114, 10.999], [5.533, 2.681, 6.957], [7.373, 4.471, 6.317], [2.384, 2.802, 9.172], [9.875, 3.62, 14.143], [9.134, 4.089, 10.547], [4.899, 5.43, 12.169], [10.433, 10.126, 8.848], [5.175, 0.027, 10.735], [9.085, 1.491, 10.03], [7.989, 8.571, 10.733], [3.325, 1.862, 10.073], [7.374, 7.758, 9.492], [9.747, 3.645, 5.668], [7.304, 3.575, 8.761], [9.928, 2.061, 6.048], [5.678, 6.822, 12.486], [8.282, 5.514, 14.825], [4.35, 5.27, 9.077], [6.373, 3.944, 7.467], [3.358, 9.17, 9.606], [0.784, 9.171, 7.835], [3.167, 4.187, 8.957], [1.85, 6.215, 12.373], [0.947, 4.803, 12.284], [6.188, 0.344, 5.938], [8.029, 0.079, 7.783], [1.421, 7.861, 8.521], [0.65, 3.461, 13.156], [2.064, 2.247, 7.709], [4.922, 0.519, 8.29], [5.814, 2.724, 13.308], [10.311, 8.581, 6.698], [8.949, 4.845, 6.449], [3.718, 6.763, 9.156], [1.178, 7.116, 13.498], [6.414, 9.226, 12.899], [8.367, 4.731, 9.262], [4.229, 1.229, 11.287], [1.906, 10.106, 7.152], [2.13, 1.106, 6.576], [10.014, 2.692, 10.597], [5.07, 1.144, 6.79], [5.334, 5.141, 7.808], [4.876, 9.747, 9.376], [4.005, 8.352, 13.813], [5.318, 2.293, 11.819], [7.601, 6.099, 9.785], [7.746, 10.481, 6.178], [3.649, 1.097, 5.992], [9.071, 6.394, 5.944], [5.028, 5.067, 10.57], [5.711, 4.378, 13.12], [9.815, 1.931, 7.677], [0.899, 1.515, 5.577], [9.839, 0.993, 14.866], [9.45, 4.824, 8.006], [9.256, 0.728, 8.616], [8.181, 7.773, 8.104], [7.981, 8.925, 5.738], [3.349, 5.601, 12.619], [7.346, 2.289, 13.583], [8.751, 1.072, 5.46], [9.511, 4.624, 15.371], [5.93, 8.489, 9.168], [0.936, 2.953, 9.911], [0.361, 5.504, 15.556], [7.072, 9.258, 23.11], [5.624, 8.227, 17.338], [8.822, 6.674, 22.012], [5.319, 1.422, 22.009], [3.388, 5.234, 19.289], [5.32, 6.671, 22.013], [4.67, 9.374, 16.164], [7.12, 5.334, 19.349], [4.711, 2.228, 14.412], [0.717, 0.698, 16.167], [5.253, 6.039, 19.765], [1.818, 0.053, 23.48], [8.927, 4.052, 19.453], [0.075, 5.265, 21.532], [1.823, 6.474, 19.903], [0.071, 9.261, 23.111], [1.82, 6.672, 22.016], [0.067, 0.014, 21.527], [0.507, 9.517, 17.491], [1.495, 3.957, 19.111], [3.568, 0.01, 21.525], [0.071, 4.008, 23.113], [7.071, 2.535, 21.721], [1.818, 2.859, 23.537], [8.776, 6.551, 19.839], [8.868, 7.803, 17.884], [1.773, 1.299, 19.827], [1.78, 2.268, 16.798], [8.822, 8.11, 23.538], [7.386, 9.179, 17.483], [5.32, 0.051, 23.482], [7.298, 10.299, 19.323], [0.071, 7.791, 21.721], [0.084, 6.664, 17.991], [1.796, 9.19, 19.599], [8.818, 0.051, 23.486], [3.694, 9.989, 19.47], [8.822, 1.423, 22.011], [3.571, 9.258, 23.11], [0.155, 10.489, 19.349], [1.82, 8.112, 23.54], [3.74, 8.306, 18.29], [5.631, 9.177, 19.326], [7.072, 0.008, 21.526], [3.57, 7.784, 21.724], [7.183, 6.63, 17.76], [9.035, 9.181, 19.405], [9.119, 3.765, 16.667], [5.291, 2.057, 18.158], [0.07, 2.542, 21.718], [8.584, 2.576, 18.149], [1.91, 2.816, 13.875], [7.071, 7.785, 21.722], [8.817, 5.3, 23.483], [1.84, 7.791, 18.008], [10.157, 1.339, 17.865], [9.431, 7.799, 15.808], [5.32, 2.859, 23.535], [3.566, 5.258, 21.53], [0.058, 5.262, 19.462], [5.447, 1.194, 19.894], [7.068, 5.259, 21.527], [3.569, 2.536, 21.722], [5.318, 5.3, 23.485], [3.569, 4.007, 23.113], [8.822, 2.859, 23.539], [1.818, 1.424, 22.007], [3.849, 3.372, 18.637], [5.321, 8.11, 23.536], [7.07, 4.006, 23.111], [1.82, 5.302, 23.492], [6.606, 3.655, 18.365], [2.417, 0.193, 15.014], [7.098, 1.192, 17.794], [8.771, 1.242, 19.908], [3.243, 9.111, 15.174], [8.854, 1.385, 13.473], [3.247, 0.782, 12.452], [8.058, 5.355, 12.436], [3.642, 0.861, 18.035], [3.124, 1.522, 14.004], [0.582, 7.199, 15.128], [2.966, 6.007, 17.564], [1.944, 8.058, 15.912], [8.544, 7.789, 13.155], [8.094, 7.247, 14.753], [2.268, 2.415, 18.488], [6.366, 7.613, 15.016], [2.35, 4.35, 16.048]]}, "structure_after_r2SCAN": {"cell_angstrom": [10.5, 10.5, 29.0], "elements": "Si O Si Si Si O O O O Si O O Si O O O O O Si O O Si O O Si Si O Si O Si O O O O Si O O Si O Si O O O Si Si O Si Si Si O Si O O O Si O O O O O O O O Si O O O O O Si O O O Hf Hf Hf Hf Hf Hf O Hf O Hf O O O O O Hf Hf O O O O Hf O O O Hf O O O O O Hf O O O O Hf Hf Hf Hf O O O O O O O O Hf O Hf O O O Hf O O O O Hf O O O O Hf O Hf O O Hf O O O O O Al Al O Ag O Al Al O O O Al Al O Ag", "tags": "111101100011101111100011001001100010010001111001001111000110010000110111121221211111212122211222211112121211212212112211112112211122112222221222111111111111111111", "positions_angstrom": [[8.034, 9.168, 12.238], [8.808, 10.542, 12.446], [5.644, 8.198, 13.533], [2.601, 7.774, 9.627], [8.864, 7.868, 6.619], [10.287, 2.473, 12.188], [1.958, 7.217, 10.991], [5.533, 2.681, 6.957], [7.373, 4.471, 6.317], [2.384, 2.802, 9.172], [10.034, 3.88, 14.118], [9.145, 4.119, 10.53], [4.973, 5.556, 12.132], [10.433, 10.126, 8.848], [5.209, 0.061, 10.723], [9.091, 1.512, 10.027], [8.051, 8.656, 10.663], [3.341, 1.878, 10.075], [7.389, 7.781, 9.491], [9.747, 3.645, 5.668], [7.304, 3.575, 8.761], [9.928, 2.061, 6.048], [5.74, 6.958, 12.43], [8.43, 5.758, 14.783], [4.35, 5.27, 9.077], [6.373, 3.944, 7.467], [3.379, 9.198, 9.579], [0.784, 9.171, 7.835], [3.167, 4.187, 8.957], [1.93, 6.332, 12.356], [1.034, 4.932, 12.2], [6.188, 0.344, 5.938], [8.029, 0.079, 7.783], [1.421, 7.861, 8.521], [0.729, 3.605, 13.086], [2.064, 2.247, 7.709], [4.922, 0.519, 8.29], [5.934, 2.855, 13.207], [10.311, 8.581, 6.698], [8.949, 4.845, 6.449], [3.718, 6.763, 9.156], [1.278, 7.267, 13.458], [6.513, 9.364, 12.813], [8.36, 4.748, 9.256], [4.302, 1.291, 11.266], [1.906, 10.106, 7.152], [2.13, 1.106, 6.576], [10.013, 2.725, 10.578], [5.07, 1.144, 6.79], [5.334, 5.141, 7.808], [4.898, 9.765, 9.377], [4.107, 8.532, 13.761], [5.397, 2.382, 11.742], [7.612, 6.122, 9.795], [7.746, 10.481, 6.178], [3.649, 1.097, 5.992], [9.071, 6.394, 5.944], [5.057, 5.124, 10.554], [5.839, 4.503, 13.028], [9.815, 1.931, 7.677], [0.899, 1.515, 5.577], [9.96, 1.217, 14.773], [9.45, 4.824, 8.006], [9.256, 0.728, 8.616], [8.181, 7.773, 8.104], [7.981, 8.925, 5.738], [3.432, 5.717, 12.622], [7.47, 2.423, 13.463], [8.751, 1.072, 5.46], [9.694, 4.918, 15.31], [5.938, 8.497, 9.182], [0.942, 2.95, 9.906], [0.521, 5.805, 15.546], [7.274, 9.75, 22.976], [5.786, 8.586, 17.262], [9.024, 7.166, 21.878], [5.522, 1.914, 21.875], [3.603, 5.665, 19.167], [5.522, 7.164, 21.879], [4.875, 9.683, 16.017], [7.328, 5.776, 19.222], [4.85, 2.414, 14.348], [0.86, 1.08, 16.071], [5.464, 6.513, 19.622], [2.021, 0.545, 23.346], [9.126, 4.508, 19.363], [0.277, 5.757, 21.398], [2.03, 6.924, 19.766], [0.273, 9.753, 22.977], [2.022, 7.164, 21.882], [0.27, 0.507, 21.393], [0.649, 9.899, 17.384], [1.701, 4.407, 18.972], [3.771, 0.502, 21.391], [0.273, 4.5, 22.979], [7.274, 3.027, 21.587], [2.021, 3.351, 23.403], [8.977, 7.019, 19.704], [9.068, 8.252, 17.78], [1.985, 1.761, 19.681], [1.924, 2.688, 16.658], [9.024, 8.602, 23.404], [7.539, 9.573, 17.392], [5.522, 0.543, 23.348], [7.461, 10.726, 19.205], [0.274, 8.283, 21.587], [0.282, 7.092, 17.871], [1.976, 9.656, 19.491], [9.021, 0.543, 23.352], [3.872, 10.48, 19.341], [9.024, 1.915, 21.877], [3.773, 9.75, 22.976], [0.339, 10.926, 19.24], [2.023, 8.604, 23.406], [3.905, 8.808, 18.175], [5.799, 9.621, 19.238], [7.275, 0.5, 21.392], [3.772, 8.276, 21.59], [7.404, 7.03, 17.621], [9.215, 9.642, 19.303], [9.312, 4.093, 16.618], [5.479, 2.499, 17.995], [0.272, 3.035, 21.584], [8.745, 2.983, 18.106], [2.006, 2.959, 13.761], [7.274, 8.277, 21.588], [9.02, 5.793, 23.349], [2.029, 8.224, 17.926], [10.323, 1.736, 17.759], [9.563, 8.113, 15.692], [5.523, 3.351, 23.401], [3.769, 5.75, 21.396], [0.261, 5.698, 19.333], [5.616, 1.66, 19.754], [7.27, 5.751, 21.393], [3.772, 3.028, 21.588], [5.521, 5.792, 23.351], [3.772, 4.499, 22.979], [9.024, 3.351, 23.405], [2.02, 1.916, 21.873], [4.044, 3.82, 18.469], [5.523, 8.602, 23.402], [7.273, 4.499, 22.977], [2.023, 5.794, 23.358], [6.802, 4.072, 18.297], [2.565, 0.456, 15.021], [7.279, 1.603, 17.673], [8.948, 1.692, 19.802], [3.406, 9.382, 15.098], [8.956, 1.489, 13.378], [3.373, 0.875, 12.479], [8.172, 5.474, 12.422], [3.836, 1.307, 17.869], [3.258, 1.728, 13.967], [0.717, 7.489, 15.081], [3.261, 6.476, 17.456], [2.082, 8.37, 15.825], [8.634, 7.908, 13.07], [8.211, 7.476, 14.702], [2.464, 2.866, 18.327], [6.474, 7.804, 14.945], [2.59, 4.778, 15.912]]}, "run_times": ["melt and quench of 2 cells with the learned potential PET-MAD, 64 runs (162 atoms): 2,179 to 6,500 s each on 4 vCPUs (AMD EPYC, Intel Xeon).", "r²SCAN relaxation, 127 runs (162 atoms): 92 to 948 s each on 16 vCPUs (AMD EPYC, Intel Xeon).", "HSE06 single point, 4 runs (162 atoms): 328 to 1,134 s each on 16 vCPUs (AMD EPYC, Intel Xeon)."]}